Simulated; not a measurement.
{"step": "Si3H8* → SiH3SiHSiH3* + H*", "covered_by": "CH3*, 12 in the cell, or 7.9 a nm²", "face": "TaSi₂(10-12)", "about": "Part of a network of reactions for the thermal atomic layer deposition of TaSi2 on itself. The slab was cut from the crystal at rev-vdW-DF2's lattice (a = 4.800, c = 6.586 Å), and is 7.6 Å thick, with its lowest 52% of atoms held and Si outermost. In rev-vdW-DF2 it had the lowest surface energy of 24 endings of 6 low-index faces that aren't polar, each in its smallest cell, at chemical potentials midway between those of the film's equilibria with its two neighbouring solids. In rev-vdW-DF2's tests of this slab with Cl, CO and an adatom, a finer k-mesh than the energies' moved an energy of adsorption by up to 0.009 eV (0.6%), a wider cell (where the site was the same) by 0.01 eV (0.7%), and more held layers by 0.06 eV (3.8%), where the percentages are of those energies' mean size.", "method": "Plane-wave PAW DFT in our DFT code. rev-vdW-DF2 made the structures and vibrations, from starts that learned potentials proposed, and r²SCAN+rVV10, optB88-vdW and RPBE are single points on those structures. optB88-vdW is close kin to rev-vdW-DF2, so their agreement shows little. RPBE has no dispersion, so it binds large fragments too weakly, to the slab and to each other. A star marks what is adsorbed. Energies are electronic, with no zero-point energy unless they say so. PET-MAD ran with D3 dispersion. The slab is Ta27Si60, with its lowest 45 atoms held, in a cell of 1.53 nm² by 27.5 Å, with a dipole correction. Its k-mesh is 2×2 shifted for structures and 3×3 shifted for energies, which are extrapolated from a Gaussian smearing of 0.2 eV. Each energy had a search for lower electronic states. rev-vdW-DF2's also tested for a magnet, and the other methods have spin only where it found one. In a bond or a structure the slab's atoms are marked (s) and the layer's (l), and z is from the slab's highest atom under the layer alone. Atoms count as bonded within 1.22 times the sum of their covalent radii plus 0.1 Å, and hollows of different stacking aren't told apart. Wavenumbers are with the slab held still, so by the reduced mass the stretch of a bond to one of its atoms is too low, by up to about half where that atom is much the lighter. The layer is held still too, so the stretch of a heavy atom's bond to one of its light atoms can be several times too low. The layer's copies are spectators, and whatever the equation names is added to them. Every structure has that same count, which stay whole on the slab but are arranged anew, and its energy is taken against the layer alone, as its own search arranged it, which needn't be the lowest way. What is added can squeeze the spectators into the rest of a small cell, which can cost more than on a wide face at this coverage. Only a metal atom that is added, bare or in a complex, may bond to spectators, and not if one of its ligands is their like. Any other bond to one counts as another species, and so as another step. Whether such a layer would form, or last at a process's temperature, isn't tested here. Each reactant and product is at its lowest found, in a cell of its own with the whole layer. But Si3H8* was sought by landing the free molecule, so a lower form may lie behind a barrier. A path may pass through such a form, and the values still count from the given one.", "the_layer_alone_in_rev-vdW-DF2": {"copies_by_their_bonds": {"C to 1 Si": 7, "C to 1 Si and 1 Ta; H to 1 Ta": 3, "C to 1 Ta": 2}, "it_rebuilds_the_face": "It moves atoms of the slab by up to about 1.1 Å."}, "search": "The learned potential PET-MAD began 18 scans and 40 guesses with the bonds half made, tried tops in 112 further arrangements of the spectators, and refined the lowest. DFT tried 2 of its lowest paths, and a lower one may exist. Moves between sites, of the spectators too, are taken to be faster than the step.", "known_errors": ["Against 15 barriers of small molecules on Ru, Rh, Ir and NiAl, derived from measurements (three are those of functionals that match molecular beams, one of them RPBE), the mean absolute error was 0.41 eV (46% of the mean size) in rev-vdW-DF2, 0.50 (55%) in r²SCAN+rVV10, 0.35 (39%) in optB88-vdW and 0.16 (18%) in RPBE. On average rev-vdW-DF2 put the 7 from the gas 0.56 eV (77%) too low, the 5 splittings on the surface 0.29 eV (31%) too low and the 3 recombinations 0.28 eV (22%) too high. In rev-vdW-DF2, 29 differences between them of over 0.2 eV (0.87 on average) were 58% off, and 86% had the right sign. So rev-vdW-DF2 missed our pass mark (0.2 eV and 25%, with differences under 50% off and 85% right in sign). RPBE met it. Trends between faces are barely tested. No measured case had a halogen, a precursor or a large ligand, or was on Mo or a silicide.", "That check is of clean faces. Among spectators only two values were checked, water's binding among O on Ru and CO's barrier to burning among O on Rh (with 0.44 of a layer, against the measured 0.5), and the mean absolute error was 0.18 eV (20% of the mean size) in rev-vdW-DF2, 0.33 (37%) in r²SCAN+rVV10, 0.18 (21%) in optB88-vdW and 0.27 (30%) in RPBE. These are too few for a pass.", "A lower arrangement may exist. A fragment that is no step's reactant has seldom had such a start.", "Of 161 random states and tops on covered faces, a search twice as long from another seed found one lower by over 0.1 eV for 29 (18%), by 1.12 eV at most, and only a higher one for 25. It found one for 1 of the 2 that had none.", "In 14 random cases with no spin in the narrower cells, VASP's r²SCAN+rVV10 gave the saddles' heights over their two ends within 0.008 eV of this program's on average (1.0% of their mean size), and 0.04 eV at worst."], "outcome": "The top is a saddle that was converged on DFT's forces, with a negative curvature along its mode. DFT relaxations from its two sides gave the structures before and after it. Those could stop at 0.05 eV/Å, so either may be a shelf and no true minimum. The saddle's mode hardly changes the reacting Si–H distance, so it's mainly another motion, such as a turn, a slide or an approach to the slab.", "top_above_the_reactants_eV": {"covered": {"optB88-vdW": 1.87, "RPBE": 3.01}, "clean": {"rev-vdW-DF2": 0.31, "r²SCAN+rVV10": 0.29, "optB88-vdW": 0.35, "RPBE": 0.32}}, "top_above_the_free_molecule_eV": {"covered": {"r²SCAN+rVV10": 1.21, "optB88-vdW": 1.32, "RPBE": 3.27, "signs": "agree"}, "clean": {"rev-vdW-DF2": -0.84, "r²SCAN+rVV10": -0.94, "optB88-vdW": -0.67, "RPBE": 0.23}}, "top_above_the_products_eV": {"covered": {"r²SCAN+rVV10": 2.22, "optB88-vdW": 2.06, "RPBE": 2.1}, "clean": {"rev-vdW-DF2": 1.11, "r²SCAN+rVV10": 1.18, "optB88-vdW": 1.06, "RPBE": 0.85}}, "reaction_energy_eV": {"covered": {"rev-vdW-DF2": -0.37, "r²SCAN+rVV10": -0.62, "optB88-vdW": -0.19, "RPBE": 0.91, "range": "1.53 eV, 293% of their mean size (0.43 eV without RPBE)", "signs": "differ, but only by RPBE's"}, "clean": {"rev-vdW-DF2": -0.8, "r²SCAN+rVV10": -0.89, "optB88-vdW": -0.71, "RPBE": -0.53}}, "rise_of_the_top_from_the_clean_face_eV": {"r²SCAN+rVV10": 2.14, "optB88-vdW": 1.99, "RPBE": 3.03, "signs": "agree"}, "rates": {"about": "By transition-state theory, at kT/h over the highest in free energy of the top and the two sides, with no tunnelling, diffusion or count of equivalent paths. Where two fragments meet, a constant is per site, and is to be multiplied by both coverages. The adsorbate's atoms vibrate harmonically on a rigid slab, with imaginary modes and those under 50 cm⁻¹ raised to that, which understates the entropy of what is loosely bound. They leave out the layer's own vibrations and the entropy of its arrangements.", "°C": [200, 300, 400], "forward": {"rev-vdW-DF2_zero_point_change_to_the_top_eV": 0.0, "rev-vdW-DF2_prefactor_over_the_top_at_300_°C_per_s": "2.8e+09", "log10_rate_constant_per_s": {"rev-vdW-DF2": [-7.6, -4.7, -2.6], "r²SCAN+rVV10": [-7.6, -4.7, -2.7], "optB88-vdW": [-10.4, -7.1, -4.7], "RPBE": [-22.5, -17.0, -13.2], "range": [14.9, 12.3, 10.6], "range_without_RPBE": [2.8, 2.4, 2.1]}}, "backward": {"rev-vdW-DF2_zero_point_change_to_the_top_eV": 0.04, "rev-vdW-DF2_prefactor_over_the_top_at_300_°C_per_s": "1.4e+12", "log10_rate_constant_per_s": {"rev-vdW-DF2": [-9.3, -5.5, -2.9], "r²SCAN+rVV10": [-11.9, -7.7, -4.8], "optB88-vdW": [-10.2, -6.3, -3.6], "RPBE": [-10.6, -6.7, -3.9], "range": [2.6, 2.2, 1.9], "range_without_RPBE": [2.6, 2.2, 1.9]}}, "from_the_gas": {"about": "Of an ideal gas that is trapped at every collision, and then either leaves or takes this step, on 15 sites a nm². It assumes a free way to where the path begins, which may be a ready hole in the layer, so the real chance may be orders of magnitude lower.", "collisions_per_site_and_s_at_10_Pa": [8400.0, 7600.0, 7000.0], "log10_chance_per_collision_if_the_way_in_is_free": {"rev-vdW-DF2": [-20.4, -18.0, -16.3], "r²SCAN+rVV10": [-20.4, -18.1, -16.4], "optB88-vdW": [-21.7, -19.1, -17.3], "RPBE": [-42.3, -36.2, -31.8], "range": [21.9, 18.2, 15.5], "range_without_RPBE": [1.3, 1.1, 1.0]}}}, "in_rev-vdW-DF2": {"apart": {"Si3H8*": "it lies clear of the slab", "H*": "H to 1 Si and 1 Ta", "SiH3SiHSiH3*": "Si to 1 Si; Si to 1 Si and 2 Ta; H to 1 Ta (×2)"}, "along_the_path": {"before": {"eV_against_the_top_on_the_structures_mesh": -0.01, "parting_Si5–H6_Å": 1.76, "bonded": "Si to 1 Si; Si to 1 Si and 2 Ta; H to 1 Ta (×2)"}, "top": {"eV_against_the_top_on_the_structures_mesh": 0.0, "parting_Si5–H6_Å": 1.75, "bonded": "Si to 1 Si; Si to 1 Si and 2 Ta; H to 1 Ta (×2)"}, "after": {"eV_against_the_top_on_the_structures_mesh": -0.47, "parting_Si5–H6_Å": 2.03, "bonded": "Si to 1 Si; Si to 2 Si and 2 Ta; H to 1 Ta (×2)"}}, "at_the_top": {"bonds_to_the_slab_Å": {"Si1–Si(s)": [2.69], "Si5–Si(s)": [2.52], "Si5–Ta(s)": [2.62, 2.68], "H6–Ta(s)": [1.88], "H7–Ta(s)": [1.91]}, "own_bonds_Å": {"Si1–H2": 1.5, "Si1–H3": 1.48, "Si1–H4": 1.5, "Si1–Si5": 2.57, "Si5–H6": 1.75, "Si5–H7": 1.74, "Si5–Si8": 2.42, "Si8–H9": 1.49, "Si8–H10": 1.49, "Si8–H11": 1.49}, "bader_charge_e": -0.56, "bader_charges_e": {"Si1": 1.8, "Si5": 0.49, "Si8": 2.04}, "work_function_eV": {"the_layer_alone": 3.86, "with_it": 4.07}, "wavenumbers_cm-1": "65 103 140 153 179 188 201 252 276 418 451 480 506 517 544 570 586 825 857 865 868 912 971 994 1078 1419 1519 2083 2110 2139 2157 2164 2213", "to_the_nearest_spectators_Å": ["H3–H(l) 1.88", "H6–H(l) 2.01", "H11–H(l) 2.04"], "structure_Å": "Si1 0.00 0.00 2.46; H2 0.72 -1.26 2.83; H3 0.93 1.14 2.64; H4 -0.95 0.31 3.59; Si5 -1.86 -0.87 0.92; H6 -0.77 -2.23 0.82; H7 -2.41 0.73 0.51; Si8 -2.87 -1.21 3.09; H9 -1.82 -1.84 3.94; H10 -3.23 0.14 3.60; H11 -4.08 -2.09 3.19; Si(s) 0.21 0.01 -0.22; Ta(s) -2.22 0.47 -1.38; Ta(s) -0.94 -2.32 -1.05; H(l) 2.25 2.16 1.76; H(l) 0.36 -3.45 1.94; H(l) -5.05 -2.71 1.51"}}, "notes": ["Si3H8* is bound differently on the clean face (Si to 1 Si and 2 Ta; H to 1 Ta (×2)), so the two faces' values are of unlike states.", "Past the top further bonds part, to give SiH3SiH* + SiH3* + H*, so the path doesn't end at the equation's products.", "In RPBE the reactant lies above the free molecule at this structure, so barriers and rates from that state mean little there."], "doubts": ["The barrier to getting through the layer from the gas has no estimate here, and may be what limits this step.", "Some of these results are doubtful; see the notes after them."], "notes_on_the_results": {"doubts": ["Si3H8*, with the layer, moves an atom of the slab by about 1.16 Å, so it doesn't simply lie on the face as that was cut.", "In rev-vdW-DF2 3 of 6 starts of Si3H8* didn't stay as they were. The lowest of those became SiH3SiH2SiH2* + H*, 0.28 eV below the given state, which may be short-lived.", "On PET-MAD 24 of 112 starts of Si3H8* broke up, so it may split where it reaches the slab, as most of those starts put it in a ready hole in the layer. Its state is only the lowest that stayed whole.", "In rev-vdW-DF2 3 of 4 starts of Si3H8* on the clean face didn't stay as they were. The lowest of those became SiH3SiH2* + SiH2* + H*, 0.81 eV below the given state, which may be short-lived.", "On PET-MAD 12 of 48 starts of Si3H8* on the clean face broke up, so it may split as it lands. Its state is only the lowest that stayed whole.", "H*, with the layer, moves an atom of the slab by about 1.3 Å, so it doesn't simply lie on the face as that was cut.", "SiH3SiHSiH3*, with the layer, moves an atom of the slab by about 1.76 Å, so it doesn't simply lie on the face as that was cut.", "In rev-vdW-DF2 2 of 5 starts of SiH3SiHSiH3* didn't stay as they were. The lowest of those became SiH3SiHSiH2* + H*, 0.13 eV below the given state, which may be short-lived.", "In rev-vdW-DF2 1 of 5 starts of SiH3SiHSiH3* on the clean face didn't stay as they were. The lowest of those became SiH3SiH* + SiH3*, 0.28 eV below the given state, which may be short-lived.", "On a rigid slab the saddle has no imaginary mode, so its lowest one is left out of the rates.", "The top, with the layer, moves an atom of the slab by about 1.05 Å, so it doesn't simply lie on the face as that was cut."]}, "run_times": ["a search for a fragment's layers with the learned potential PET-MAD (167 atoms): 6,184 s on 16 vCPUs (AMD EPYC).", "anneals by molecular dynamics, and relaxations with a learned potential, and not DFT (135 atoms): 141 s on one shared H100.", "relaxations with a learned potential, and not DFT (135 atoms): 2 s on one shared H100.", "rev-vdW-DF2 relaxation of a slab in our DFT code, 5 runs (135 atoms): 178 to 634 s each on 16 vCPUs (AMD EPYC, Intel Xeon).", "rev-vdW-DF2 single point on a slab in our DFT code, with a search for lower electronic states, 4 runs (135 to 146 atoms): 101 to 1,307 s each on 16 vCPUs (AMD EPYC, Intel Xeon).", "a search for a fragment's poses with the learned potential PET-MAD (98 atoms): 548 s on 16 vCPUs (AMD EPYC).", "a search for a step's saddles with the learned potential PET-MAD, 2 runs (98 to 146 atoms): 2,921 to 4,066 s each on 16 vCPUs (AMD EPYC).", "a search for a fragment's poses among spectators with the learned potential PET-MAD (146 atoms): 3,167 s on 16 vCPUs (Intel Xeon).", "rev-vdW-DF2 search for a saddle and its ends in our DFT code, with the learned potential PET-MAD choosing the steps (146 atoms): 3,195 s on 16 vCPUs (Intel Xeon).", "r²SCAN+rVV10 single point on a slab in our DFT code, with a search for lower electronic states, 2 runs (135 to 146 atoms): 793 to 996 s each on 16 vCPUs (Intel Xeon).", "optB88-vdW single point on a slab in our DFT code, with a search for lower electronic states, 2 runs (135 to 146 atoms): 119 to 169 s each on 16 vCPUs (AMD EPYC, Intel Xeon).", "RPBE single point on a slab in our DFT code, with a search for lower electronic states, 2 runs (135 to 146 atoms): 111 to 244 s each on 16 vCPUs (Intel Xeon).", "rev-vdW-DF2 force constants of an adsorbate by finite differences in our DFT code, 2 runs (146 atoms): 989 to 1,434 s each on 16 vCPUs (Intel Xeon)."]}